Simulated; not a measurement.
{"formula": "CaZr2Zn6", "space_group": "P6/mmm", "property": "Bader charges", "method": {"name": "r²SCAN, with Bader's analysis of the density", "program": "our DFT code", "known_error": "In our tests on over 100 crystals, our DFT code's and VASP's mean charges of an element differed by 0.01 e in the median, and by about 0.3 e at most, in perchlorates, where our DFT code's match a calculation with all the electrons."}, "notes": ["A Bader charge is not an oxidation state: in a salt it's usually smaller, and in an alloy it also counts how the atoms share the space.", "Our own script averages the atoms' charges, and gives any maximum of the density on a bond between two like atoms of a non-metal or metalloid to those atoms.", "Electrons between the atoms, as in an electride, count as an atom's unless the density has a maximum there."], "caution": "The crystal's structure or ground state is in some doubt; see the notes after the results.", "structure": {"cell": {"a": 7.576, "c": 3.241}, "sites": [["Ca", "1a", 0, 0, 0], ["Zr", "2c", "1/3", "2/3", 0], ["Zn", "6k", 0.339, 0, 0.5]], "relaxed_in": "r²SCAN", "starting_structure": "a calculated one from the Alexandria database"}, "values": {"mean_charges_e": {"Ca": 1.31, "Zr": 1.35, "Zn": -0.67}, "mean_basin_volumes_Å3": {"Ca": 13.1, "Zr": 16.4, "Zn": 19.2}}, "ground_state": {"method": "r²SCAN", "program": "our DFT code", "energy_above_hull_meV_per_atom": 58, "magnetic_order": "antiferromagnetic"}, "notes_on_the_results": {"notes": ["The remaining notes are on the crystal's structure and ground state.", "Only some starts reach its moments, and DFT often gives such a metal moments that the real one lacks, so this one's may not be real."]}, "run_times": {"this_property": ["Our DFT code, r²SCAN single point with Bader charges (9 atoms, 735 k-points, spin-polarised): 1.8 min on 4 vCPUs (AMD EPYC)."]}}